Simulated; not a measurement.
{"formula": "K4HgSb2", "space_group": "R-3m", "property": "refractive index and optical absorption", "method": {"name": "r²SCAN+rVV10 by independent particles, moved to HSE06's gap, without excitons, local fields, phonons or spin–orbit coupling", "program": "dft", "known_error": "In our tests on 54 crystals with direct gaps over 1.2 eV, it missed the refractive index measured below the gap by 3% on average, while Abbe numbers were about a quarter too high, and absorption near the edge was often only half the measured."}, "notes": ["If p, d or f levels of Hg and Sb form a band edge, spin–orbit coupling mixes them, which can brighten a weak or forbidden transition, though not one that parity forbids.", "The onsets share the error of HSE06's gap. In our tests on 150 semiconductors to which it gave 1 to 4 eV, HSE06 missed the measured gap by 0.3 eV on average, and was up to about 1 eV too narrow in ionic ones.", "The remaining notes are on the crystal's structure and ground state.", "The gap in r²SCAN+rVV10 is typically 20 to 30% too narrow, by our tests.", "With spin–orbit coupling a gap in r²SCAN+rVV10 is usually too narrow, so it needn't be nearer the real one than the gap without."], "caution": "Some of these results are doubtful; see the notes after them.", "structure": {"cell": {"a": 5.957, "c": 29.637}, "sites": [["K", "6c", 0, 0, 0.2075], ["K", "6c", 0, 0, 0.3845], ["Hg", "3a", 0, 0, 0], ["Sb", "6c", 0, 0, 0.0895]], "relaxed_in": "r²SCAN+rVV10", "starting_structure": "a calculated one from the Open Quantum Materials Database"}, "values": {"refractive_index_at_long_wavelengths": 2.43, "electronic_permittivity": 5.9, "refractive_index_at_589_nm": 3.24, "refractive_index_at_589_nm_by_polarisation": {"across c": 2.5, "along c": 4.36}, "birefringence_at_long_wavelengths": 0.843, "birefringence_at_589_nm": 1.863, "abbe_number": null, "onset_of_direct_absorption_at_1_per_μm_eV": 2.0, "onset_above_band_gap_eV": 0.48, "onset_of_direct_absorption_at_10_per_μm_eV": 2.33, "direct_absorption_at_589_nm_per_μm": 1.8, "efficiency_of_an_ideal_solar_cell_0.5_μm_thick_by_direct_absorption_percent": 18.8}, "ground_state": {"method": "r²SCAN+rVV10", "program": "dft", "energy_above_hull_meV_per_atom": 0, "magnetic_order": "none"}, "notes_on_the_results": {"notes": ["Every transition is moved up by 0.29 eV, which makes the least direct gap 1.55 eV, as in HSE06. The band gap in HSE06 is 1.52 eV, and without phonons nothing is absorbed between the two.", "The transition across r²SCAN+rVV10's least direct gap, at Γ, is forbidden or nearly so: its Kane energy 2|p|²/m is under 0.01 eV. The first transition at that point whose mean Kane energy is 1 eV or more lies 0.56 eV higher.", "Direct absorption that is under 1 per μm, but can still matter in a thick piece, begins at the least direct gap of 1.55 eV.", "The polarisations' onsets lie close together: their spread, from where one reaches 1 per μm to where all do, is 0.06 eV.", "Up to 9 eV, the mean ε₂, smoothed by 0.1 eV, has peaks of 9.0 at 2.7 eV, 8.8 at 3.8 eV and 4.0 at 5.9 eV.", "Light of 589 nm lies above the direct gap, so the index there is the real part of a complex one, which we haven't tested and which can change fast with the wavelength. The mean index rises by 0.1175 from 656 to 486 nm, for an Abbe number of 19.2, which doesn't count, since the crystal absorbs at or near those wavelengths.", "Sunlight (AM1.5G) offers 28.5 mA/cm² above the band gap of 1.52 eV, of which a film 500 nm thick on a mirror, with no reflection at its front, absorbs 16.9. With only the radiative loss of a perfect absorber with that gap, a film's efficiency would be 18.8%.", "Spin–orbit coupling, which is left out, narrows the least direct gap by 0.17 eV, and may move the onsets by as much. The absorption at 589 nm could then be much stronger."]}, "run_times": {"this_property": ["HSE06 single point with band energies (7 atoms, 49 k-points, bands at 5 k-points): 20 s on 16 vCPUs (AMD EPYC).", "r²SCAN+rVV10 single point with independent-particle optics (7 atoms, 64 k-points, 94 bands, k·p interpolation between the k-points): 42 s on 4 vCPUs (Intel Xeon).", "r²SCAN+rVV10 single point with independent-particle optics (7 atoms, 64 k-points, 1 k-point for the optics, 14 empty bands): 22 s on 4 vCPUs (Intel Xeon).", "Together these used 9.6 vCPU-minutes."]}}